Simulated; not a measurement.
{"formula": "Ti2Sn3O10", "space_group": "Cmm2", "property": "lattice thermal conductivity", "of": {"temperature_K": 600}, "method": {"name": "the phonons' Boltzmann equation with three-phonon, four-phonon and isotope scattering, and wave-like tunnelling between branches, on forces from r²SCAN", "program": "The DFT code, phono3py 4.13 and FourPhonon 1.3, with our own scripts for the force constants", "known_error": "In our test of r²SCAN near 300 K on 7 crystals with such strongly damped phonons, it was typically a factor of 1.4 from the measured value, and mostly too low."}, "notes": ["The crystal is taken as perfectly ordered, and any mixing of its elements on one kind of site, as in a solid solution, would usually lower the conductivity, and greatly if their masses differ widely.", "The conductivity is a mean over directions, for the perfect lattice as it is at 0 K, whether or not that survives to this temperature.", "The force constants were fitted to the forces in 70 randomly displaced supercells, with Born charges found by perturbation theory with r²SCAN.", "The strongest bonds set the cubic forces' share, which says little of a loosely held atom.", "The carriers' medians are weighted by the heat that each mode carries, and that of the free path needn't be the product of the other two. These medians follow whichever modes still carry the heat, so more scattering can raise them.", "Branches are counted from the lowest at each wavevector.", "The phonons' mesh has 150 wavevectors, and a listed mode's share of the heat is that of all its equivalent wavevectors together. The modes nearest Γ also stand for the longer waves that the mesh misses, so their shares, and those of the lowest frequencies, depend on the mesh. The four-phonon rates are sampled at random, so the lifetime and share of a mode that is scattered mostly that way can be far off.", "Tunnelling between branches is in the conductivity, and is left out of the shares of the heat and of the medians.", "An element's sites are numbered in the order in which the structure lists them.", "Wavevectors q are in the reciprocal axes of the conventional cell.", "The values leave out spin–orbit coupling.", "The remaining notes are on the crystal's structure and ground state.", "The gap in r²SCAN is typically 20 to 30% too narrow, by our tests."], "caution": "Some of these results are doubtful; see the notes after them.", "structure": {"cell": {"a": 6.634, "b": 6.643, "c": 15.552}, "sites": [["Ti", "2a", 0, 0, 0], ["Ti", "2a", 0, 0, 0.1942], ["Ti", "2a", 0, 0, 0.5923], ["Ti", "2b", 0, 0.5, 0.4989], ["Sn", "2a", 0, 0, 0.3975], ["Sn", "2a", 0, 0, 0.7962], ["Sn", "2b", 0, 0.5, 0.0977], ["Sn", "2b", 0, 0.5, 0.2973], ["Sn", "2b", 0, 0.5, 0.692], ["Sn", "2b", 0, 0.5, 0.8984], ["O", "4d", 0.297, 0, 0.1965], ["O", "4d", 0.2971, 0, 0.9987], ["O", "4d", 0.3008, 0, 0.5899], ["O", "4d", 0.3058, 0, 0.7954], ["O", "4d", 0.3085, 0, 0.4012], ["O", "4e", 0, 0.1869, 0.0973], ["O", "4e", 0, 0.1912, 0.2928], ["O", "4e", 0, 0.191, 0.6906], ["O", "4e", 0, 0.1909, 0.9018], ["O", "4e", 0, 0.1989, 0.5008]], "relaxed_in": "r²SCAN", "starting_structure": "a calculated one from the Materials Project"}, "values": {"conductivity_W_per_m_K": 3.2, "conductivity_by_axis_W_per_m_K": {"a": 3.2, "b": 3.1, "c": 3.2}, "isotopically_pure_conductivity_W_per_m_K": 3.2, "conductivity_in_100_nm_grains_W_per_m_K": 2.9, "conductivity_by_axis_within_one_100_nm_grain_W_per_m_K": {"a": 3.0, "b": 2.8, "c": 2.9}, "frequency_below_which_heat_is_carried_in_100_nm_grains_cm-1": {"50%": 108, "90%": 284}, "percent_of_heat_by_the_lowest_three_branches_in_100_nm_grains": 40, "lattice_thermal_diffusivity_mm2_per_s": 0.95, "isochoric_heat_capacity_MJ_per_m3_K": 3.33, "heat_carriers": {"median_free_path_nm": 5.2, "median_speed_km_per_s": 3.3, "median_lifetime_ps": 1.2, "percent_of_heat_capacity_that_carries_half_the_heat": 1.2}, "frequency_below_which_heat_is_carried_cm-1": {"50%": 98, "90%": 270}, "percent_of_heat_by_frequency_cm-1": {"0 to 50": 20, "50 to 100": 32, "100 to 150": 22, "150 to 200": 9, "200 to 250": 5, "250 to 300": 4, "300 to 350": 2, "350 to 400": 1, "over 400": 5}, "percent_of_heat_by_branch": {"1": 22, "2": 17, "3": 9, "4": 4, "5": 4, "6": 4, "7 to 90": 40}, "modes_that_carry_the_most_heat": [{"branch": 2, "at": "q = (0, 0, 1/3)", "equivalent_wavevectors": 2, "frequency_cm-1": 30, "speed_km_per_s": 4.1, "lifetime_ps": 25, "percent_of_heat": 4.8}, {"branch": 2, "at": "q = (0, 1/5, 0)", "equivalent_wavevectors": 2, "frequency_cm-1": 39, "speed_km_per_s": 3.8, "lifetime_ps": 19, "percent_of_heat": 4.7}, {"branch": 1, "at": "q = (1/5, 1/5, 1/3)", "equivalent_wavevectors": 8, "frequency_cm-1": 62, "speed_km_per_s": 3.8, "lifetime_ps": 6.3, "percent_of_heat": 4.4}, {"branch": 1, "at": "q = (1/5, 1/5, 0)", "equivalent_wavevectors": 4, "frequency_cm-1": 57, "speed_km_per_s": 3.8, "lifetime_ps": 9.5, "percent_of_heat": 3.7}, {"branch": 3, "at": "q = (1/5, 0, 1/3)", "equivalent_wavevectors": 4, "frequency_cm-1": 58, "speed_km_per_s": 4.6, "lifetime_ps": 6.2, "percent_of_heat": 3.6}, {"branch": 1, "at": "q = (0, 1/5, 0)", "equivalent_wavevectors": 2, "frequency_cm-1": 28, "speed_km_per_s": 2.6, "lifetime_ps": 29, "percent_of_heat": 3.6}, {"branch": 1, "at": "q = (1/5, 0, 0)", "equivalent_wavevectors": 2, "frequency_cm-1": 27, "speed_km_per_s": 2.6, "lifetime_ps": 23, "percent_of_heat": 2.6}, {"branch": 1, "at": "q = (0, 1/5, 1/3)", "equivalent_wavevectors": 4, "frequency_cm-1": 40, "speed_km_per_s": 3.3, "lifetime_ps": 7.1, "percent_of_heat": 2.2}], "heat_capacity_weighted_anharmonic_linewidth_percent_of_frequency": 7.3, "cubic_forces_at_classical_thermal_displacements_percent_of_harmonic": 20, "four_phonon_percent_of_heat_carrying_phonons_scattering": 23, "tunnelling_percent_of_conductivity": 38}, "ground_state": {"method": "r²SCAN", "program": "dft", "energy_above_hull_meV_per_atom": 32, "magnetic_order": "none"}, "notes_on_the_results": {"notes": ["The conductivity would be 35% higher without four-phonon scattering, and unchanged in the relaxation-time approximation.", "Our own correction for the longest sound waves, which phono3py's mesh samples poorly, gives 9% of the conductivity.", "The grains' walls are taken to scatter every phonon. The conductivity in grains includes 1.2 W/(m K) of tunnelling, which was calculated again with the walls' scattering added to the modes' widths. The values by axis within one grain include tunnelling.", "Tunnelling isn't calculated again for the mean values without four-phonon scattering and with one isotope of each element, but is held at 1.2 W/(m K).", "By the fitted force constants, the lowest optical mode at Γ is 56 cm⁻¹, moving the atoms mostly along b, with 70% of its kinetic energy on Ti (35% on Ti4 and 31% on Ti3) and 25% on Sn; and the lowest mode of the waves that double the cell, at q = (0, 0, 1/2), is 39 cm⁻¹, moving the atoms mostly along b, with 44% of its kinetic energy on Sn (19% on Sn5 and 12% on Sn1), 39% on Ti (19% on Ti4 and 19% on Ti3) and 17% on O. Under 40 cm⁻¹ the fit can be off by tens of cm⁻¹, and can hide a weak instability. A mode can be low because its atoms are heavy, so these shares needn't show which atom is held most loosely. But a separate calculation by frozen waves gave 35 cm⁻¹ for the lowest optical mode at Γ and 2 cm⁻¹ for the lowest mode of the waves that double the cell. So at least one of the two calculations is off there, and the conductivity may be too.", "At 600 K its phonons are strongly damped. Heat then also shifts their frequencies, which is left out, and can change the value by a third or more.", "In its harmonic spectrum, by frozen waves, a mode at Γ or on the zone's boundary is too soft, beside the calculation's noise, to be sure of its frequency or that it's real."]}, "run_times": {"this_property": ["Drawing of randomly displaced supercells: 3 s on 4 vCPUs (AMD EPYC).", "r²SCAN single point, 74 runs: from 9 s (90 atoms, 4 k-points) to 48 s (150 atoms, 2×2×2 k-mesh) on 16 vCPUs (AMD EPYC), summing to 23 min.", "r²SCAN DFPT permittivity and Born charges with their ground state (30 atoms, 50 k-points, further k-points of its own for the field's response): 40 s on 16 vCPUs (AMD EPYC).", "phono3py and FourPhonon, phonon Boltzmann transport with three-phonon scattering and randomly sampled four-phonon processes, after a fit of force constants to given forces (30 atoms, 150 three-phonon q-points): 11 min on 16 vCPUs (AMD EPYC).", "Together these used 9.4 vCPU-hours."]}}